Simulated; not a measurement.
{"formula": "Mn2FeGe5", "space_group": "P-4n2", "property": "electric field gradients and quadrupole couplings", "method": {"name": "r²SCAN", "program": "dft", "known_error": "These runs use the DFT code's usual PAW data, as the ground state did."}, "notes": ["The gradients are for atoms at rest. Vzz is the tensor's principal value of largest size. A coupling is the size of eQVzz/h, for the isotope's tabulated quadrupole moment Q (Stone, IAEA, INDC(NDS)-0833, 2021). A site's number counts its element's sites in the structure's order.", "The gradients are those of the magnetic state, whose order, uneven filling of the orbitals or slight distortion can give a site a gradient or an asymmetry that the structure's symmetry forbids. Where it makes a site's atoms differ, the largest is given. An NQR line leaves out the hyperfine field of that order, which would split it.", "The remaining notes are on the crystal's structure and ground state.", "r²SCAN puts the magnetic metals Cr, Fe and Co too low in energy beside many of their compounds, so one that has been made can seem unstable, most of all where that element is among its competing phases.", "r²SCAN can give a metal moments that are too large, or that the real one lacks, and can choose the wrong order."], "caution": "Some of these results are doubtful; see the notes after them.", "structure": {"cell": {"a": 5.753, "c": 13.987}, "sites": [["Mn", "2a", 0, 0, 0], ["Mn", "2c", 0, 0.5, 0.25], ["Mn", "4e", 0, 0, 0.33], ["Fe", "4h", 0, 0.5, 0.5865], ["Ge", "4f", 0.3241, 0.1759, 0.25], ["Ge", "8i", 0.1604, 0.2704, 0.4485], ["Ge", "8i", 0.1638, 0.8041, 0.1507]], "relaxed_in": "r²SCAN", "starting_structure": "a calculated one from the Materials Project"}, "values": {"sites": {"Mn1": {"Vzz_1e21_V_per_m2": -0.9, "asymmetry": 0.0, "Vzz_axis": "along c", "isotope": "55Mn", "quadrupole_coupling_size_MHz": 7.2, "highest_NQR_line_MHz": 2.16}, "Mn2": {"Vzz_1e21_V_per_m2": -2.76, "asymmetry": 0.39, "Vzz_axis": "at right angles to c", "isotope": "55Mn", "quadrupole_coupling_size_MHz": 22.0, "highest_NQR_line_MHz": 6.42}, "Mn3": {"Vzz_1e21_V_per_m2": -1.77, "asymmetry": 0.22, "Vzz_axis": "at right angles to c", "isotope": "55Mn", "quadrupole_coupling_size_MHz": 14.1, "highest_NQR_line_MHz": 4.2}, "Fe": {"Vzz_1e21_V_per_m2": 1.92, "asymmetry": 0.5}, "Ge1": {"Vzz_1e21_V_per_m2": -13.8, "asymmetry": 0.42, "isotope": "73Ge", "quadrupole_coupling_size_MHz": 65.4, "highest_NQR_line_MHz": 10.7}, "Ge2": {"Vzz_1e21_V_per_m2": 17.6, "asymmetry": 0.66, "isotope": "73Ge", "quadrupole_coupling_size_MHz": 83.6, "highest_NQR_line_MHz": 13.4}, "Ge3": {"Vzz_1e21_V_per_m2": 12.4, "asymmetry": 0.91, "isotope": "73Ge", "quadrupole_coupling_size_MHz": 58.6, "highest_NQR_line_MHz": 9.07}}}, "ground_state": {"method": "r²SCAN", "program": "dft", "energy_above_hull_meV_per_atom": 165, "magnetic_order": "ferrimagnetic"}, "notes_on_the_results": {"notes": ["By Löwdin's projections in the DFT code, Mn1's d orbitals hold 6.01 electrons, and dxy + dx²−y² − (dxz + dyz)/2 − dz² is −0.05, with z along the axis of Vzz; Mn2's d orbitals hold 5.89 electrons, and dxy + dx²−y² − (dxz + dyz)/2 − dz² is −0.08, with z along the axis of Vzz; Mn3's d orbitals hold 5.95 electrons, and dxy + dx²−y² − (dxz + dyz)/2 − dz² is −0.04, with z along the axis of Vzz. These counts move charge from anions to cations, so they compare only between sites with like neighbours, and to about 0.03 electron. A positive imbalance makes Vzz more positive, but uneven p orbitals, which aren't counted, often outweigh it.", "At Fe, Ge1, Ge2 and Ge3, a coarser mesh of k-points may change the gradient by up to a quarter, or by 0.04 × 10²¹ V/m² where it is small.", "Where the asymmetry is near 1, Vzz's sign and axis say little."]}, "run_times": {"this_property": ["r²SCAN single point with electric field gradients (32 atoms, 256 k-points, spin-polarised): 12 min on 16 vCPUs (Intel Xeon).", "r²SCAN single point with electric field gradients on a coarser k-mesh as a check (32 atoms, 100 k-points, spin-polarised): 11 min on 4 vCPUs (Intel Xeon).", "r²SCAN single point (32 atoms, 100 k-points, spin-polarised): 2.7 min on 16 vCPUs (AMD EPYC).", "Together these used 4.5 vCPU-hours."]}}